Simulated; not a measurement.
{"series": "O as an interstitial at the interfaces of NiAl (CsCl type)", "what_changes": "the other material or the faces that meet", "about": "These values are gathered from the members' own records, and the series may have further members that aren't given here. A pair of members is compared in the methods that have both. The methods disagree on it if two put it in opposite orders, each by more than any stated margin, and it's otherwise too close to tell if one is within that margin. Signs are counted likewise. A percentage is null where the mean size is within the margin. Agreement between methods doesn't show that they're right.", "quantities": [{"quantity": "segregation energy, in eV: the guest's lowest form at the interface less its lowest in the bulk, so negative where it's bound", "methods_and_checks": [{"for": ["coincidence interface of NiAl(110) with two sheets of graphene"], "about": "r²SCAN+rVV10 relaxations, from a learned potential's search, with the other methods as single points on those structures, scaled to their own lattices. They're at 0 K, with one guest in a small periodic cell. A guest is kept to its named sort of site, in the bulk too, though it may prefer another. In our tests on 6 cases at interfaces, twice the area moved the lowest segregation energy by 0.04 eV on average (8% of the mean size, and at most 0.11 eV), and the change in the work of separation by 0.07 eV on average (8% of the mean size, and at most 0.18 eV). Harder searches on other potentials found a form over 0.05 eV lower, in the bulk or at the interface, in none of 20 random cases, and on the faces in 4 of 20. None of those tests had a compound wire or SiO2. An added guest in a conducting compound has many forms. Too few measurements could be compared to pass or fail our segregation energies at interfaces. Against the only one, a loosely measured enthalpy at Al's interface with Al₂O₃, r²SCAN bound the guest too weakly, by 57% of the measured size."}, {"for": ["coincidence interface of NiAl(110) with Si-terminated 3C-SiC(111)", "coincidence interface of NiAl(110) with Ru(0001)", "coincidence interface of NiAl(110) with bcc Ta(110)", "metastable form of the coincidence interface of NiAl(110) with N-terminated wurtzite AlN(000-1)", "coincidence interface of NiAl(110) with N-terminated wurtzite AlN(000-1)", "coincidence interface of NiAl(110) with Ta-terminated WC-type TaN(0001)", "coincidence interface of NiAl(110) with O-terminated α-quartz SiO2(0001)"], "about": "r²SCAN relaxations, from a learned potential's search, with the other methods as single points on those structures, scaled to their own lattices. They're at 0 K, with one guest in a small periodic cell. A guest is kept to its named sort of site, in the bulk too, though it may prefer another. In our tests on 6 cases at interfaces, twice the area moved the lowest segregation energy by 0.04 eV on average (8% of the mean size, and at most 0.11 eV), and the change in the work of separation by 0.07 eV on average (8% of the mean size, and at most 0.18 eV). Harder searches on other potentials found a form over 0.05 eV lower, in the bulk or at the interface, in none of 20 random cases, and on the faces in 4 of 20. None of those tests had a compound wire or SiO2. An added guest in a conducting compound has many forms. Too few measurements could be compared to pass or fail our segregation energies at interfaces. Against the only one, a loosely measured enthalpy at Al's interface with Al₂O₃, r²SCAN bound the guest too weakly, by 57% of the measured size."}], "members": [{"member": "coincidence interface of NiAl(110) with two sheets of graphene", "r²SCAN+rVV10": -2.62, "rev-vdW-DF2": -2.29, "RPBE+D4": -2.66}, {"member": "coincidence interface of NiAl(110) with Si-terminated 3C-SiC(111)", "r²SCAN": -3.39, "PBEsol": -3.0, "RPBE": -2.97}, {"member": "coincidence interface of NiAl(110) with Ru(0001)", "r²SCAN": -0.72, "PBEsol": -0.68, "RPBE": -0.64}, {"member": "coincidence interface of NiAl(110) with bcc Ta(110)", "r²SCAN": -3.81, "PBEsol": -3.69, "RPBE": -3.4}, {"member": "metastable form of the coincidence interface of NiAl(110) with N-terminated wurtzite AlN(000-1)", "note": "The clean interface is only metastable. In a form that counts at the interface, the pushed Ni atom lies 4.0 Å from the guest. So they're nearly two separate defects, which may gain more by parting further than was allowed.", "r²SCAN": -3.07, "PBEsol": -2.69, "RPBE": -2.82}, {"member": "coincidence interface of NiAl(110) with N-terminated wurtzite AlN(000-1)", "r²SCAN": -3.0, "PBEsol": -2.75, "RPBE": -2.78}, {"member": "coincidence interface of NiAl(110) with Ta-terminated WC-type TaN(0001)", "r²SCAN": -2.54, "PBEsol": -2.49, "RPBE": -2.26}, {"member": "coincidence interface of NiAl(110) with O-terminated α-quartz SiO2(0001)", "note": "In RPBE, at the interface, there's no value. Another form or spin state lies over 0.05 eV below r²SCAN's lowest there, in that method.", "r²SCAN": -3.33, "PBEsol": -2.89}], "agreement": {"margin": 0.05, "all methods": {"on_each_member's_sign": {"agree": 8, "disagree": 0}, "on_each_pair's_order": {"agree": 20, "disagree": 1}}, "PBEsol against r²SCAN": {"on_each_member's_sign": {"agree": 7, "disagree": 0}, "on_each_pair's_order": {"agree": 20, "disagree": 1}, "mean_difference": 0.239, "mean_absolute_difference_as_percent_of_the_mean_size": 8.4, "mean_absolute_difference_in_changes_between_members_as_percent_of_their_mean_size": 18.9}, "RPBE against r²SCAN": {"on_each_member's_sign": {"agree": 6, "disagree": 0}, "on_each_pair's_order": {"agree": 14, "disagree": 0, "too_close_to_tell": 1}, "mean_difference": 0.277, "mean_absolute_difference_as_percent_of_the_mean_size": 10.0, "mean_absolute_difference_in_changes_between_members_as_percent_of_their_mean_size": 12.7}}}, {"quantity": "change in the ideal work of separation, in eV for each guest, when the interface is parted into two free faces, with the guest on the face of the wire", "methods_and_checks": [{"for": ["coincidence interface of NiAl(110) with two sheets of graphene"], "about": "r²SCAN+rVV10 relaxations, from a learned potential's search, with the other methods as single points on those structures, scaled to their own lattices. They're at 0 K, with one guest in a small periodic cell. A guest is kept to its named sort of site, in the bulk too, though it may prefer another. In our tests on 6 cases at interfaces, twice the area moved the lowest segregation energy by 0.04 eV on average (8% of the mean size, and at most 0.11 eV), and the change in the work of separation by 0.07 eV on average (8% of the mean size, and at most 0.18 eV). Harder searches on other potentials found a form over 0.05 eV lower, in the bulk or at the interface, in none of 20 random cases, and on the faces in 4 of 20. None of those tests had a compound wire or SiO2. An added guest in a conducting compound has many forms. This sort missed its lab check, of the sign of a guest's effect on adhesion. With the guest in the lowest form that counted on either face, r²SCAN (in some cases r²SCAN+rVV10) had the right sign in 12 of 13 cases where it lowers a measured adhesion, and in 6 of 11 where it raises one (3 of 11 before we found values on oxides' faces unsound, and stopped counting them). With the guest kept on the wire's face those were 9 of 13 and 9 of 11. Most of the measurements are loose, and a bare face can be far more reactive than a real one."}, {"for": ["coincidence interface of NiAl(110) with Si-terminated 3C-SiC(111)", "coincidence interface of NiAl(110) with Ru(0001)", "coincidence interface of NiAl(110) with bcc Ta(110)", "coincidence interface of NiAl(110) with Ta-terminated WC-type TaN(0001)", "coincidence interface of NiAl(110) with O-terminated α-quartz SiO2(0001)"], "about": "r²SCAN relaxations, from a learned potential's search, with the other methods as single points on those structures, scaled to their own lattices. They're at 0 K, with one guest in a small periodic cell. A guest is kept to its named sort of site, in the bulk too, though it may prefer another. In our tests on 6 cases at interfaces, twice the area moved the lowest segregation energy by 0.04 eV on average (8% of the mean size, and at most 0.11 eV), and the change in the work of separation by 0.07 eV on average (8% of the mean size, and at most 0.18 eV). Harder searches on other potentials found a form over 0.05 eV lower, in the bulk or at the interface, in none of 20 random cases, and on the faces in 4 of 20. None of those tests had a compound wire or SiO2. An added guest in a conducting compound has many forms. This sort missed its lab check, of the sign of a guest's effect on adhesion. With the guest in the lowest form that counted on either face, r²SCAN (in some cases r²SCAN+rVV10) had the right sign in 12 of 13 cases where it lowers a measured adhesion, and in 6 of 11 where it raises one (3 of 11 before we found values on oxides' faces unsound, and stopped counting them). With the guest kept on the wire's face those were 9 of 13 and 9 of 11. Most of the measurements are loose, and a bare face can be far more reactive than a real one."}], "members": [{"member": "coincidence interface of NiAl(110) with two sheets of graphene", "r²SCAN+rVV10": -0.03, "rev-vdW-DF2": -0.05, "RPBE+D4": -0.06}, {"member": "coincidence interface of NiAl(110) with Si-terminated 3C-SiC(111)", "note": "In r²SCAN, PBEsol and RPBE, on the faces, the cell without the guest is magnetic, and the guest can change its moments. ", "r²SCAN": 0.75, "PBEsol": 0.51, "RPBE": 0.47}, {"member": "coincidence interface of NiAl(110) with Ru(0001)", "note": "The clean NiAl parts more easily within itself, so this isn't where the joint would break, and its own atoms may also gain by staying on the other face.", "r²SCAN": -1.93, "PBEsol": -1.83, "RPBE": -1.87}, {"member": "coincidence interface of NiAl(110) with bcc Ta(110)", "note": "The clean NiAl parts more easily within itself, so this isn't where the joint would break, and its own atoms may also gain by staying on the other face.", "r²SCAN": 1.16, "PBEsol": 1.18, "RPBE": 0.9}, {"member": "coincidence interface of NiAl(110) with Ta-terminated WC-type TaN(0001)", "note": "In r²SCAN, on the faces, the cell without the guest is magnetic, which may be an artefact. The clean NiAl parts more easily within itself, so this isn't where the joint would break, and its own atoms may also gain by staying on the other face.", "r²SCAN": -0.14, "PBEsol": -0.03, "RPBE": -0.26}, {"member": "coincidence interface of NiAl(110) with O-terminated α-quartz SiO2(0001)", "note": "In RPBE, at the interface, there's no value. Another form or spin state lies over 0.05 eV below r²SCAN's lowest there, in that method. Relaxed again without the guest, the host of the form on the NiAl ends in another form, 0.22 eV below the clean parted cell in r²SCAN. The guest's energies there count from that host. If it takes that form only once the guest has gone, they're too high by as much. In r²SCAN, PBEsol and RPBE, on the faces, the cell without the guest is magnetic, and the guest can change its moments. The clean NiAl parts more easily within itself, so this isn't where the joint would break, and its own atoms may also gain by staying on the other face. So its faces are metastable, and the value of a guest that disturbs them is unsure by up to about 1.0 eV. The bare oxygen-rich face is far more reactive than a real one, and the lowest way of pairing its oxygens wasn't searched for.", "r²SCAN": -0.87, "PBEsol": -1.05}], "agreement": {"margin": 0.05, "all methods": {"on_each_member's_sign": {"agree": 4, "disagree": 0, "too_close_to_tell": 2}, "on_each_pair's_order": {"agree": 10, "disagree": 0}}, "PBEsol against r²SCAN": {"on_each_member's_sign": {"agree": 4, "disagree": 0, "too_close_to_tell": 1}, "on_each_pair's_order": {"agree": 10, "disagree": 0}, "mean_difference": -0.038, "mean_absolute_difference_as_percent_of_the_mean_size": 13.4, "mean_absolute_difference_in_changes_between_members_as_percent_of_their_mean_size": 12.6}, "RPBE against r²SCAN": {"on_each_member's_sign": {"agree": 4, "disagree": 0}, "on_each_pair's_order": {"agree": 6, "disagree": 0}, "mean_difference": -0.15, "mean_absolute_difference_as_percent_of_the_mean_size": 18.1, "mean_absolute_difference_in_changes_between_members_as_percent_of_their_mean_size": 11.4}}}, {"quantity": "change in the ideal work of separation, in eV for each guest, when the interface is parted into two free faces, with the guest on the face of the other material", "methods_and_checks": [{"for": ["coincidence interface of NiAl(110) with two sheets of graphene"], "about": "r²SCAN+rVV10 relaxations, from a learned potential's search, with the other methods as single points on those structures, scaled to their own lattices. They're at 0 K, with one guest in a small periodic cell. A guest is kept to its named sort of site, in the bulk too, though it may prefer another. In our tests on 6 cases at interfaces, twice the area moved the lowest segregation energy by 0.04 eV on average (8% of the mean size, and at most 0.11 eV), and the change in the work of separation by 0.07 eV on average (8% of the mean size, and at most 0.18 eV). Harder searches on other potentials found a form over 0.05 eV lower, in the bulk or at the interface, in none of 20 random cases, and on the faces in 4 of 20. None of those tests had a compound wire or SiO2. An added guest in a conducting compound has many forms. This sort missed its lab check, of the sign of a guest's effect on adhesion. With the guest in the lowest form that counted on either face, r²SCAN (in some cases r²SCAN+rVV10) had the right sign in 12 of 13 cases where it lowers a measured adhesion, and in 6 of 11 where it raises one (3 of 11 before we found values on oxides' faces unsound, and stopped counting them). With the guest kept on the wire's face those were 9 of 13 and 9 of 11. Most of the measurements are loose, and a bare face can be far more reactive than a real one."}, {"for": ["coincidence interface of NiAl(110) with Si-terminated 3C-SiC(111)", "coincidence interface of NiAl(110) with Ru(0001)", "coincidence interface of NiAl(110) with bcc Ta(110)", "coincidence interface of NiAl(110) with Ta-terminated WC-type TaN(0001)"], "about": "r²SCAN relaxations, from a learned potential's search, with the other methods as single points on those structures, scaled to their own lattices. They're at 0 K, with one guest in a small periodic cell. A guest is kept to its named sort of site, in the bulk too, though it may prefer another. In our tests on 6 cases at interfaces, twice the area moved the lowest segregation energy by 0.04 eV on average (8% of the mean size, and at most 0.11 eV), and the change in the work of separation by 0.07 eV on average (8% of the mean size, and at most 0.18 eV). Harder searches on other potentials found a form over 0.05 eV lower, in the bulk or at the interface, in none of 20 random cases, and on the faces in 4 of 20. None of those tests had a compound wire or SiO2. An added guest in a conducting compound has many forms. This sort missed its lab check, of the sign of a guest's effect on adhesion. With the guest in the lowest form that counted on either face, r²SCAN (in some cases r²SCAN+rVV10) had the right sign in 12 of 13 cases where it lowers a measured adhesion, and in 6 of 11 where it raises one (3 of 11 before we found values on oxides' faces unsound, and stopped counting them). With the guest kept on the wire's face those were 9 of 13 and 9 of 11. Most of the measurements are loose, and a bare face can be far more reactive than a real one."}], "members": [{"member": "coincidence interface of NiAl(110) with two sheets of graphene", "r²SCAN+rVV10": 4.23, "rev-vdW-DF2": 3.99, "RPBE+D4": 4.01}, {"member": "coincidence interface of NiAl(110) with Si-terminated 3C-SiC(111)", "note": "In r²SCAN, PBEsol and RPBE, on the faces, the cell without the guest is magnetic, and the guest can change its moments. ", "r²SCAN": 0.03, "PBEsol": -0.51, "RPBE": -0.31}, {"member": "coincidence interface of NiAl(110) with Ru(0001)", "note": "The clean NiAl parts more easily within itself, so this isn't where the joint would break, and its own atoms may also gain by staying on the other face.", "r²SCAN": -1.76, "PBEsol": -1.81, "RPBE": -1.71}, {"member": "coincidence interface of NiAl(110) with bcc Ta(110)", "note": "The clean NiAl parts more easily within itself, so this isn't where the joint would break, and its own atoms may also gain by staying on the other face.", "r²SCAN": -0.92, "PBEsol": -0.77, "RPBE": -1.01}, {"member": "coincidence interface of NiAl(110) with Ta-terminated WC-type TaN(0001)", "note": "In r²SCAN, on the faces, the cell without the guest is magnetic, which may be an artefact. The clean NiAl parts more easily within itself, so this isn't where the joint would break, and its own atoms may also gain by staying on the other face.", "r²SCAN": -2.63, "PBEsol": -2.48, "RPBE": -2.59}], "agreement": {"margin": 0.05, "all methods": {"on_each_member's_sign": {"agree": 4, "disagree": 0, "too_close_to_tell": 1}, "on_each_pair's_order": {"agree": 6, "disagree": 0}}, "PBEsol against r²SCAN": {"on_each_member's_sign": {"agree": 3, "disagree": 0, "too_close_to_tell": 1}, "on_each_pair's_order": {"agree": 6, "disagree": 0}, "mean_difference": -0.0725, "mean_absolute_difference_as_percent_of_the_mean_size": 16.7, "mean_absolute_difference_in_changes_between_members_as_percent_of_their_mean_size": 25.7}, "RPBE against r²SCAN": {"on_each_member's_sign": {"agree": 3, "disagree": 0, "too_close_to_tell": 1}, "on_each_pair's_order": {"agree": 6, "disagree": 0}, "mean_difference": -0.085, "mean_absolute_difference_as_percent_of_the_mean_size": 9.7, "mean_absolute_difference_in_changes_between_members_as_percent_of_their_mean_size": 14.7}}}]}